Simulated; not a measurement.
{"formula": "SmZn12", "space_group": "I4/mmm", "property": "plasma frequency and Fermi velocity", "method": {"name": "r²SCAN", "program": "Our DFT code and BoltzTraP2 26.3.1", "known_error": "In our tests on 28 metals, its plasma frequencies missed the measured ones by 13% in the median and were mostly too high, most of all in the magnets Fe and FeSn, at 1.7 and 2.6 times the measured."}, "notes": ["BoltzTraP2 interpolated the bands from 265 irreducible k-points. The sums over the Fermi surface are at 300 K, without spin–orbit coupling. The plasma frequency is Drude's, unscreened. All electrons are taken to have one mean free path λ, which isn't calculated. Correlations that make electrons heavier are left out.", "The remaining notes are on the crystal's structure and ground state.", "Sm is calculated as trivalent, with its 4f electrons held in the core, so their moment and levels are left out. Its PAW file is pslibrary's, regenerated with an added f projector that was set by agreement with VASP."], "structure": {"cell": {"a": 8.796, "c": 5.126}, "sites": [["Sm", "2a", 0, 0, 0], ["Zn", "8f", 0.25, 0.25, 0.25], ["Zn", "8i", 0.3555, 0, 0], ["Zn", "8j", 0.2799, 0.5, 0]], "relaxed_in": "r²SCAN", "starting_structure": "a measured one from the Crystallography Open Database"}, "values": {"plasma_frequency_eV": 5.76, "rms_fermi_velocity_1e5_m_per_s": 10.6, "resistivity_times_mean_free_path_1e-16_ohm_m2": 16.3, "lowest_plasma_frequency_eV": 5.05, "highest_plasma_frequency_eV": 6.97, "resistivity_times_mean_free_path_along_best_axis_1e-16_ohm_m2": 11.4, "resistivity_times_mean_free_path_along_worst_axis_1e-16_ohm_m2": 20.8}, "ground_state": {"method": "r²SCAN", "program": "our DFT code", "energy_above_hull_meV_per_atom": 8, "magnetic_order_without_4f_moments": "none"}, "notes_on_the_results": {"notes": ["The plasma frequency is 5.05 eV in the ab plane and 6.97 along c, with a root mean square of 5.76. On their own k-mesh, these sums have 0.17 states per eV and atom at the Fermi level.", "The resistivity times λ is 20.8 × 10⁻¹⁶ Ω m² in the ab plane and 11.4 along c, with a harmonic mean of 16.3."]}, "run_times": {"this_property": ["Our DFT code, r²SCAN single point with band energies (13 atoms, 256 k-points, bands at 46 k-points): 18 s on 4 vCPUs (AMD EPYC).", "Our DFT code, r²SCAN single point with band energies, 4 runs (13 atoms, 256 k-points): from 12 s (bands at 120 k-points) to 20 s (bands at 320 k-points) on 16 vCPUs (AMD EPYC), summing to 66 s.", "BoltzTraP2, band interpolation and Boltzmann transport, 3 runs (13 atoms): from 13 s (5 bands, 265 irreducible k-points) to 16 s (5 bands, 120 irreducible k-points) on 4 vCPUs (Intel Xeon), summing to 44 s.", "Together these used 22 vCPU-minutes."]}}